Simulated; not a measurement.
{"film": "amorphous In–Ga oxide (In:Ga = 1:5)", "defect": "two H in an oxygen vacancy", "series": "Pairs of H in oxygen vacancies in amorphous In–Ga oxide (In:Ga = 1:5), from site to site", "method": "Plane-wave PAW DFT in our DFT code, at the one k-point (¼, ¼, ¼) and at the film's own fixed lattice. r²SCAN found the structures, with the middle of a smooth cutoff at 330 eV in the searches and then at 540 eV. HSE06, DD-PBE0 and HISS are single points at those structures, at 510 eV. DD-PBE0 has 1/ε∞ = 0.298 of exact exchange, by the film's calculated ε∞, and HISS is a double range-separated hybrid. An even number of electrons was relaxed without spin, and then tested for a lower magnetic state in r²SCAN, but in the hybrids only at saddles with a narrow gap. \"HSE06, relaxed\" is no single point, but has each structure converged again in HSE06. At each charge DFT relaxed starting structures about the site, and for a full shell that stayed there a learned potential proposed more. The lowest form at the site was taken, which needn't be the lowest in the cell. Where hops were searched, it then settled, step by step, into any lower minimum that it reaches with its electrons kept, either over less than 0.2 eV or, if that minimum is no hop away, by a way no higher than its lowest hop. Values are for the settled form unless they say otherwise. At charge 0 only forms with both H on metals were searched, and others may lie lower. At +2, which was searched less widely, the pair is H₂, or one H on metal with a hydroxyl near it. A formation energy has the Fermi level at the conduction edge, counts O from ½O₂ and H from ½H₂ at rest, and has Kumagai and Oba's correction for a charge's images. A level (q/q′) is the Fermi level at which those charges tie. Levels are counted from the same method's conduction edge in the perfect cell, with its atoms at rest, so a negative one is in the gap and a positive one in the band. That edge is at Γ, from a 2×2×2 mesh. Electrons that spread over more than a quarter of the atoms are the band's, and give no value. Atoms' shares and charges, lengths and harmonic wavenumbers are r²SCAN's. A free energy adds the ideal gas and three modes for each atom that comes or goes, and no other change in the film's vibrations or edges. To see whether the glass itself had relaxed, each full shell's form was undone, with any missing O put back in the best of up to 25 holes. A form one hop away wasn't, and may include such a gain. It's the end of one of the lowest few hops, and others may end lower. In, Ga and Zn count as bonded to O within 2.65, 2.35 and 2.5 Å, and to H within 2.45, 2.2 and 2.25. A bond to O is broken or made if it passes that by 0.15 Å on both sides. Coordinates are in Å from the O, the vacant site, the H or the middle of two H.", "film's_making": "The film is modelled by 8 cubic, periodic and stoichiometric cells of 180 atoms, with no surface and no hydrogen of their own. A learned potential cooled each from a melt, at 10 K/ps from 1,900 to 700 K, at no pressure. r²SCAN relaxed the cells to zero pressure, though a cube keeps a shear stress of about 1 GPa, and aged them: it put a vacancy (neutral, and +2) or a proton at each O, or a hydride beside each metal atom, relaxed, undid that and relaxed again, and kept any form that was over 0.04 eV lower with no O–O or metal–metal bond. A wider search can still find lower ones. A sputtered or ALD film isn't made so, and its structure may differ.", "known_errors": "At 34 sites r²SCAN's search was repeated with twice the effort and another seed. Of their 60 forms, 49 kept their energy within 0.05 eV. Seven came out lower, by up to 0.4 eV (about 30% of r²SCAN's gap), and four higher, by up to 0.75. Forms in five compositions were relaxed again in cells eight times as large, in r²SCAN at the lower cutoff and with no new search. Some bare vacancies then gave their electrons to the band, and fell by 0.4 to 1.5 eV (30% of r²SCAN's gap or more), so the small cell can hold forms that a film wouldn't. They were all three neutral ones whose filled level lay within 0.3 eV of the conduction edge, three of 13 from there to 0.7, and seven of nine at +1 within 0.6, but none of 13 deeper forms. With electrons kept at the defect, 39 levels moved by 0.05 eV (root mean square; 4% of that gap), and 81 formation energies by 0.06, but 20 others, in which more than five atoms move over 0.5 Å, by 0.18 (15%). At the same structures, 16 r²SCAN levels differed in VASP by 0.04 eV, and 40 formation energies by 0.07 (root mean squares; 3 and 5% of the gap). From each method's conduction edge, 29 levels lay on average 0.57 eV higher in r²SCAN than in the RPA with G₀W₀'s edge, and 0.40 higher in HSE06 (19 and 14% of G₀W₀'s gap). DD-PBE0's and HISS's differed from the RPA's by 2 and 5% of it (root mean squares), though their gaps are 17% wider.", "lab_check": "We found no measured thermodynamic level or formation energy of this defect in an amorphous film, so those and their trends with composition are unchecked. HSE06's gap of amorphous InGaZnO₄ is 21% under measured ones, and DD-PBE0's and HISS's are 8 to 9% over.", "cell": {"atoms": "In12 Ga60 O108", "side_Å": 13.06, "film's_density_g/cm³": 5.5}, "site": "cell 3, site 95 (Ga3), an O that was chosen at random, apart from its cell's others", "that_O_in_the_perfect_film": {"its_metals_(and_how_many_O_each_has)": "Ga at 1.84 Å (4 O), Ga at 1.84 Å (4 O), Ga at 1.92 Å (5 O)", "Bader_charge_e": -1.32, "electron's_potential_energy_over_the_mean_at_O_eV": -0.75, "atoms_within_3.5_Å_xyz": "O 0.00 0.00 0.00; Ga -0.88 1.48 -0.65; Ga 1.52 -0.20 1.02; Ga -0.96 -1.60 -0.44; O -2.59 -0.71 0.36; O 0.53 -2.03 -1.76; O 0.92 -1.00 2.54; O -1.36 2.52 0.83; O 2.83 -1.01 -0.05; O -2.27 0.99 -1.86; O 1.77 0.49 -2.50; O 0.00 2.62 -1.78; O -0.85 -2.96 0.82; O 2.72 1.19 1.23; Ga 2.29 -1.52 -1.81; O -1.88 -2.05 -1.98"}, "cell's_gap_eV": {"r²SCAN": 2.07, "HSE06": 3.22, "DD-PBE0": 4.42, "HISS": 4.27, "HSE06, relaxed": 3.26}, "calculated_static_permittivity_in_the_correction": 11.8, "charges": [{"charge": "+2", "starting_structures": "31, of which 4 went to another place or bonding", "hydrogen_is": "one H on metal and a hydroxyl", "hydrogen": [{"nearest_O_Å": 2.329, "its_metals": "Ga at 1.65 Å (4 O), Ga at 1.80 Å (4 O)", "other_H_Å": 2.004, "Bader_charge_e": -0.46}, {"nearest_O_Å": 0.993, "next_O_Å": 1.66, "between_those_O_Å": 2.61, "nearest_O's_metals": "Ga at 1.88 Å (5 O), Ga at 1.95 Å (4 O)", "other_H_Å": 2.004, "Bader_charge_e": 0.62}], "has_settled_at_another_O_site": {"its_metals_(and_how_many_O_each_has)": "Ga at 1.85 Å (4 O), Ga at 2.02 Å (5 O), Ga at 2.03 Å (5 O)", "Bader_charge_e": -1.33, "electron's_potential_energy_over_the_mean_at_O_eV": 0.23}, "from_the_chosen_site_Å": 2.43, "film's_change": {"furthest_move": "O by 2.16 Å", "move_over_0.5_Å": "18 O, 9 Ga and 1 In", "bonds_broken": "2 In–O and 9 Ga–O", "bonds_made": "2 In–O and 13 Ga–O"}, "atoms_within_3.5_Å_xyz": "H -0.82 -0.35 -0.45; H 0.82 0.35 0.45; O 1.12 -0.48 0.90; Ga -0.36 -1.66 0.45; O 0.17 1.87 0.29; Ga -2.50 -0.54 -1.07; Ga 2.54 -1.26 -0.05; O 0.98 -2.73 -0.44; O -2.88 0.68 0.39; Ga 0.89 2.11 1.98; Ga -1.86 2.16 1.02; O 0.09 -1.18 -2.81; O -2.16 -2.26 -0.34; O 1.47 1.81 -2.18; Ga 0.21 2.98 -1.21; Ga 1.51 0.08 -2.90; O -0.95 -2.39 2.05; O -0.83 1.93 2.61; O -2.12 0.45 -2.60; O 2.82 -0.80 -1.82", "H's_wavenumbers_cm⁻¹": [3125, 1594, 1374, 1136, 1080, 696], "formation_energy_eV": {"r²SCAN": 3.56, "HSE06": 3.94, "DD-PBE0": 5.07, "HISS": 5.38, "HSE06, relaxed": 3.98}, "of_which_the_images'_correction_in_r²SCAN_eV": 0.35, "to_add_for_a_free_energy_eV": {"note": "Those two gases can't be in equilibrium together. In H₂, water sets a far lower potential for O, which wasn't calculated."}}, {"charge": "+1", "starting_structures": "2, of which 2 gave electrons to the conduction band", "no_form": "r²SCAN found none here, and the hybrids weren't tried."}, {"charge": "0", "starting_structures": "36", "hydrogen_is": "two H on metals", "hydrogen": [{"nearest_O_Å": 2.345, "its_metals": "Ga at 1.67 Å (4 O), Ga at 1.82 Å (4 O)", "other_H_Å": 4.24, "Bader_charge_e": -0.47}, {"nearest_O_Å": 2.431, "its_metals": "Ga at 1.61 Å (4 O)", "other_H_Å": 4.24, "Bader_charge_e": -0.45}], "has_settled_at_another_O_site": {"its_metals_(and_how_many_O_each_has)": "Ga at 1.85 Å (4 O), Ga at 2.02 Å (5 O), Ga at 2.03 Å (5 O)", "Bader_charge_e": -1.33, "electron's_potential_energy_over_the_mean_at_O_eV": 0.23}, "from_the_chosen_site_Å": 1.11, "film's_change": {"furthest_move": "O by 2.24 Å", "move_over_0.5_Å": "21 O, 8 Ga and 2 In", "bonds_broken": "2 In–O and 10 Ga–O", "bonds_made": "2 In–O and 15 Ga–O"}, "atoms_within_3.5_Å_xyz": "Ga 0.47 0.74 0.61; O -1.25 0.16 -0.27; O 1.89 -0.24 -0.34; H 0.07 2.10 -0.28; H -0.07 -2.10 0.28; Ga -1.19 -1.67 -0.79; O -0.18 0.00 2.19; Ga -1.61 1.86 -0.95; Ga 1.48 -0.45 -2.13; O 0.04 -1.55 -2.30; Ga -1.53 -1.34 1.93; O 1.96 1.77 1.26; O 0.97 1.32 -2.69; O -2.48 -2.26 0.60", "H's_wavenumbers_cm⁻¹": [1745, 1532, 1305, 867, 717, 703], "formation_energy_eV": {"r²SCAN": 4.05, "HSE06": 4.0, "DD-PBE0": 4.11, "HISS": 4.6, "HSE06, relaxed": 3.99}, "formation_energy_at_the_chosen_site,_before_it_settles_eV": {"r²SCAN": 4.23, "HSE06": 4.26, "DD-PBE0": 4.41, "HISS": 4.98, "HSE06, relaxed": 4.21}, "to_add_for_a_free_energy_eV": {"note": "Those two gases can't be in equilibrium together. In H₂, water sets a far lower potential for O, which wasn't calculated."}}], "level_(+2/0)_from_the_conduction_edge_eV": {"r²SCAN": 0.24, "HSE06": 0.03, "DD-PBE0": -0.48, "HISS": -0.39, "HSE06, relaxed": 0.01}, "stable_charge_at_the_conduction_edge,_before_any_hop": {"r²SCAN": "+2", "HSE06": "+2", "DD-PBE0": "0", "HISS": "0", "HSE06, relaxed": "+2"}, "those_methods_agree_on_it": false, "formation_energy_of_this_site's_vacancy_with_no_H,_before_any_settling_elsewhere,_by_charge_eV": {"+2": {"r²SCAN": 5.43, "HSE06": 5.89, "DD-PBE0": 7.02, "HISS": 7.33, "HSE06, relaxed": 5.92}, "0": {"r²SCAN": 4.32, "HSE06": 4.15, "DD-PBE0": 4.27, "HISS": 4.63, "HSE06, relaxed": 4.15}}, "energy_of_filling_it_from_H₂,_for_each_H,_with_electrons_at_the_conduction_edge_eV": {"from charge 0 to 0": {"r²SCAN": -0.04, "HSE06": 0.05, "DD-PBE0": 0.07, "HISS": 0.18, "HSE06, relaxed": 0.03}, "from charge +2 to 0": {"r²SCAN": -0.6, "HSE06": -0.81, "DD-PBE0": -1.3, "HISS": -1.17, "HSE06, relaxed": -0.85}}, "notes": ["At charge +2, the film doesn't go back once the defect is undone, but in r²SCAN stays 0.07 eV over where it began.", "At charge 0, it settled outside the places or the bonding that were searched, and the values are for where it went.", "At charge 0, the film doesn't go back once the defect is undone, but in r²SCAN stays 0.07 eV over where it began."], "note_on_the_runs": "A run of rough relaxations has up to four, with the time of all and the steps of the longest.", "run_times": ["rough r²SCAN relaxations of a search, in our DFT code, 26 runs (180 to 181 atoms): 92 to 1,916 s each on 4 vCPUs (AMD EPYC, Intel Xeon).", "relaxations with a learned potential, and not DFT, 2 runs (181 atoms): 8 s each on one shared H100.", "rough r²SCAN relaxations of a search, in our DFT code, 16 runs (180 to 181 atoms): 10 to 45 s each on one H100.", "r²SCAN relaxation and single point, in our DFT code, 5 runs (180 to 181 atoms): 12 to 21 s each on one H100.", "single points in HSE06, DD-PBE0, HISS, with the search for lower states, in our DFT code, 4 runs (180 to 181 atoms): 39 to 43 s each on one H100.", "HSE06 relaxation and single point, in our DFT code, 4 runs (180 to 181 atoms): 22 to 25 s each on one H100.", "r²SCAN force constants by finite differences, in our DFT code, 3 runs (180 to 181 atoms): 268 to 1,108 s each on 8 vCPUs (AMD EPYC, AMD EPYC 9755).", "the molecule O₂ in each method, in our DFT code (2 atoms): 52 s on one H200.", "the molecule H₂ in each method, in our DFT code (2 atoms): 52 s on one H200.", "r²SCAN relaxation and single point, in our DFT code (180 atoms): 192 s on 8 vCPUs (AMD EPYC).", "single points in r²SCAN, HSE06, DD-PBE0, HISS, with the search for lower states, in our DFT code (180 atoms): 137 s on one H100.", "single points in HSE06, with the search for lower states, in our DFT code (180 atoms): 44 s on one H100."]}